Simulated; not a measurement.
{"formula": "KPaAs2", "space_group": "R-3m", "property": "phonon spectrum", "method": {"name": "harmonic phonons by finite displacements in r²SCAN+rVV10", "program": "The DFT code for the forces and phonopy 4.13 for the interpolation, with our own scripts for the force constants and sums", "known_error": "In our tests of r²SCAN on insulators without moments, the highest optical frequency at Γ, without any longitudinal shift, was typically 1.3% from the measured one (91 crystals) and the entropy at 298 K 1.2% (62), with nine in ten within about 6 and 4%, but one soft polar mode was 30% too low."}, "notes": ["The force constants are from frozen waves at 8 distinct wavevectors, on a superlattice that is at least 17 Å across.", "The LO–TO splitting is from Born charges and ε∞ found by perturbation theory with r²SCAN.", "The optical frequencies at Γ are without the shift of the longitudinal modes.", "The sums over the modes are given whether or not the crystal survives to each temperature, and leave out anharmonicity and thermal expansion.", "An instability between the calculated wavevectors could be missed, as could a weak one to a uniform strain.", "The Debye temperature is that of a Debye spectrum with the same mean frequency, and can lie far from the usual one, which rests on the sound waves.", "The dispersion's lines are in the reciprocal axes of the conventional cell, and run from Γ up to the wave that doubles the primitive cell. A point with * is interpolated, which is least sure for the lowest branches, and can make a real mode imaginary. At ζ = 0 the longitudinal modes have their shift for that direction.", "Wavevectors q are in the reciprocal axes of the conventional cell.", "The vibrations are calculated without spin–orbit coupling, which can shift them with such heavy atoms.", "The remaining notes are on the crystal's structure and ground state.", "Few compounds of Pa have been made, so a missing competing phase is likelier than usual.", "The gap in r²SCAN+rVV10 is typically 20 to 30% too narrow, by our tests."], "structure": {"cell": {"a": 4.253, "c": 22.55}, "sites": [["K", "3a", 0, 0, 0], ["Pa", "3b", 0, 0, 0.5], ["As", "6c", 0, 0, 0.2304]], "relaxed_in": "r²SCAN+rVV10", "starting_structure": "a calculated one from the Alexandria database"}, "values": {"has_imaginary_modes": false, "highest_frequency_cm-1": 222, "optical_frequencies_at_gamma_cm-1": [96, 96, 140, 140, 147, 160, 160, 169, 181], "highest_longitudinal_frequency_at_gamma_cm-1": 222, "frequencies_at_zone_boundary_cm-1": {"q = (0, 0, 3/2)": [30, 30, 50, 88, 88, 131, 145, 145, 158, 158, 194, 195], "q = (0, 1/2, 1)": [60, 73, 101, 102, 127, 140, 141, 144, 158, 162, 184, 187], "q = (1/2, 0, 1/2)": [67, 78, 95, 112, 122, 130, 144, 152, 156, 157, 182, 190]}, "dispersion_cm-1": {"(ζ, 0, 0)": {"ζ = 0": [0, 0, 0, 96, 96, 141, 141, 147, 160, 169, 181, 222], "ζ = 3/8*": [60, 71, 95, 101, 123, 128, 146, 153, 156, 160, 174, 201], "ζ = 3/4": [39, 50, 76, 99, 114, 140, 141, 152, 159, 165, 173, 204], "ζ = 9/8*": [37, 39, 50, 89, 99, 133, 144, 147, 159, 169, 184, 207], "ζ = 3/2": [60, 73, 101, 102, 127, 140, 141, 144, 158, 162, 184, 187]}, "(ζ, ζ, 0)": {"ζ = 0": [0, 0, 0, 96, 96, 141, 141, 147, 160, 169, 181, 222], "ζ = 1/6*": [44, 64, 88, 100, 110, 132, 145, 150, 161, 169, 170, 207], "ζ = 1/4": [62, 84, 97, 109, 127, 130, 142, 146, 159, 169, 171, 193], "ζ = 1/3*": [69, 97, 97, 120, 122, 125, 142, 148, 157, 170, 171, 189], "ζ = 1/2": [60, 73, 101, 102, 127, 140, 141, 144, 158, 162, 184, 187]}, "(0, 0, ζ)": {"ζ = 0": [0, 0, 0, 96, 96, 141, 141, 160, 160, 162, 169, 203], "ζ = 3/8*": [11, 11, 18, 95, 95, 141, 141, 154, 160, 160, 176, 202], "ζ = 3/4*": [21, 21, 34, 92, 92, 143, 143, 143, 159, 159, 184, 200], "ζ = 9/8*": [28, 28, 45, 89, 89, 135, 144, 144, 159, 159, 190, 198], "ζ = 3/2": [30, 30, 50, 88, 88, 131, 145, 145, 158, 158, 194, 195]}}, "density_of_states": {"bin_width_cm-1": 20, "percent_of_modes": [0, 2, 6, 8, 12, 8, 13, 24, 17, 6, 4, 0]}, "mean_frequency_cm-1": 129, "mean_frequency_by_element_cm-1": {"K": 118, "Pa": 107, "As": 146}, "debye_temperature_of_the_mean_frequency_K": 248, "widest_gap_cm-1": 0, "zero_point_energy_meV_per_atom": 24.0, "vibrational_free_energy_meV_per_atom": {"50 K": 23, "100 K": 18, "200 K": -6, "298 K": -41, "600 K": -193, "1000 K": -455}, "vibrational_entropy_J_per_K_mol_atoms": {"50 K": 5.0, "100 K": 15.0, "200 K": 29.7, "298 K": 39.1, "600 K": 56.2, "1000 K": 68.9}, "isochoric_heat_capacity_J_per_K_mol_atoms": {"50 K": 9.7, "100 K": 18.6, "200 K": 23.1, "298 K": 24.1, "600 K": 24.7, "1000 K": 24.9}, "isochoric_specific_heat_at_298_K_J_per_g_K": 0.229, "mean_on_site_force_constant_N_per_m": {"K": 33, "Pa": 195, "As": 101}, "rms_displacement_along_one_axis_at_298_K_Å": {"K": 0.13, "Pa": 0.083, "As": 0.094}, "rms_displacement_along_one_axis_at_0_K_Å": {"K": 0.062, "Pa": 0.03, "As": 0.043}, "rms_displacement_by_axis_at_298_K_Å": {"K": {"c": 0.117, "perpendicular to c": 0.136}, "Pa": {"c": 0.1, "perpendicular to c": 0.073}, "As": {"c": 0.101, "perpendicular to c": 0.091}}}, "ground_state": {"method": "r²SCAN+rVV10", "program": "dft", "energy_above_hull_meV_per_atom": 0, "magnetic_order": "none"}, "notes_on_the_results": {"notes": ["The zone's boundary is listed only where a wave doubles the cell. The softest mode there has 64% of its kinetic energy on Pa and 36% on As, and moves the atoms mostly perpendicular to c.", "The spectrum has no gap wider than 6 cm⁻¹."]}, "run_times": {"this_property": ["r²SCAN+rVV10 single point, 7 runs (4 atoms, 256 k-points): 10 to 33 s each on 4 vCPUs (Intel Xeon), summing to 2.7 min.", "r²SCAN+rVV10 single point, 27 runs: from 8 s (8 atoms, 128 k-points) to 44 s (16 atoms, 64 k-points) on 16 vCPUs, summing to 10 min.", "r²SCAN DFPT permittivity and Born charges with their ground state (4 atoms, 242 k-points, 1,936-point k-mesh for the field's response in a reduced basis, 3,872-point k-mesh for the sum of the electric susceptibility): 3.7 min on 16 vCPUs (Intel Xeon).", "phonopy, phonon spectrum and thermal properties from given force constants (4 atoms): 1 s on 4 vCPUs (Intel Xeon).", "phonopy, phonon density of states from given force constants (4 atoms): 1 s on 4 vCPUs (Intel Xeon).", "phonopy, phonon dispersion from given force constants (4 atoms): 1 s on 4 vCPUs (Intel Xeon).", "Together these used 3.9 vCPU-hours."]}}